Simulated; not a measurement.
{"formula": "Rb3AgSe2", "space_group": "R-3c", "property": "Bader charges", "method": {"name": "r²SCAN+rVV10, with Bader's analysis of the density", "program": "our DFT code", "known_error": "In our tests on over 100 crystals, our DFT code's and VASP's mean charges of an element differed by 0.01 e in the median, and by about 0.3 e at most, in perchlorates, where our DFT code's match a calculation with all the electrons."}, "notes": ["A Bader charge is not an oxidation state: in a salt it's usually smaller, and in an alloy it also counts how the atoms share the space.", "Our own script averages the atoms' charges, and gives any maximum of the density on a bond between two like atoms of a non-metal or metalloid to those atoms.", "The remaining notes are on the crystal's structure and ground state.", "r²SCAN+rVV10 puts Cu's and Ag's filled d levels too high, so such a compound's gap is typically 0.6 to 1.1 eV too narrow, and can close."], "values": {"mean_charges_e": {"Rb": 0.78, "Ag": -0.01, "Se": -1.17}, "mean_basin_volumes_Å3": {"Rb": 31.7, "Ag": 34.9, "Se": 47.5}}, "structure": {"cell": {"a": 9.208, "c": 18.917}, "sites": [["Rb", "18e", 0.2819, 0, 0.25], ["Ag", "6b", 0, 0, 0], ["Se", "12c", 0, 0, 0.1296]], "relaxed_in": "r²SCAN+rVV10", "starting_structure": "a calculated one from the Open Quantum Materials Database"}, "ground_state": {"method": "r²SCAN+rVV10", "program": "our DFT code", "energy_above_hull_meV_per_atom": 1, "magnetic_order": "none"}, "notes_on_the_results": {"notes": ["The basins leave out 3% of the cell, where the density is under 0.001 electrons per bohr³."]}, "run_times": {"this_property": ["Our DFT code, r²SCAN+rVV10 single point with Bader charges (12 atoms, 80 k-points): 23 s on 4 vCPUs (AMD EPYC)."]}}